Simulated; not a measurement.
{"formula": "LaRh2SnGe", "space_group": "P4/nmm", "property": "electric field gradients and quadrupole couplings", "method": {"name": "r²SCAN", "program": "dft", "known_error": "In our tests on 74 crystals, 83 quadrupole couplings of various elements lay typically 10% from the measured ones, and within 25% four times in five, though small ones can be far off."}, "notes": ["The gradients are for atoms at rest. Vzz is the tensor's principal value of largest size. A coupling is the size of eQVzz/h, for the isotope's tabulated quadrupole moment Q (Stone, IAEA, INDC(NDS)-0833, 2021). A site's number counts its element's sites in the structure's order.", "Spin–orbit coupling is left out, which can move the gradients at and beside Sn. In our tests it moved some heavy elements' by next to nothing, and Bi's in Bi₂Se₃ by over half."], "caution": "Some of these results are doubtful; see the notes after them.", "values": {"sites": {"La": {"Vzz_1e21_V_per_m2": 6.66, "asymmetry": 0.0, "Vzz_axis": "along c", "isotope": "139La", "quadrupole_coupling_size_MHz": 33.2, "highest_NQR_line_MHz": 7.11}, "Rh1": {"Vzz_1e21_V_per_m2": 1.05, "asymmetry": 0.0}, "Rh2": {"Vzz_1e21_V_per_m2": -2.67, "asymmetry": 0.0}, "Sn": {"Vzz_1e21_V_per_m2": -12.2, "asymmetry": 0.0}, "Ge": {"Vzz_1e21_V_per_m2": -5.76, "asymmetry": 0.0, "isotope": "73Ge", "quadrupole_coupling_size_MHz": 27.3, "highest_NQR_line_MHz": 4.55}}}, "structure": {"origin_choice": 2, "cell": {"a": 4.346, "c": 10.586}, "sites": [["La", "2c", 0.25, 0.25, 0.2391], ["Rh", "2a", 0.75, 0.25, 0], ["Rh", "2c", 0.25, 0.25, 0.6502], ["Sn", "2b", 0.75, 0.25, 0.5], ["Ge", "2c", 0.25, 0.25, 0.8804]], "relaxed_in": "r²SCAN", "starting_structure": "a guess, made by putting other elements into another crystal's structure, and relaxing or resizing it with learned potentials"}, "ground_state": {"method": "r²SCAN", "program": "dft", "energy_above_hull_meV_per_atom": 0, "magnetic_order": "none"}, "notes_on_the_results": {"notes": ["At Rh1, Rh2, Sn and Ge, a coarser mesh of k-points may change the gradient by up to a quarter, or by 0.04 × 10²¹ V/m² where it is small."]}, "run_times": {"this_property": ["r²SCAN single point with electric field gradients, 2 runs (10 atoms): 14 s (968 k-points) and 20 s (1,960 k-points) on 16 vCPUs (AMD EPYC)."]}}